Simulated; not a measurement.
{"title": "Diffusion of Sn through hexagonal VN, by N vacancies", "series": ["Guests in hexagonal VN, on the N site", "Sn in conducting nitrides, on a non-metal's site"], "method": "Plane-wave PAW DFT in our DFT code, in a neutral periodic cell of the ideal crystal, of fixed size, at 0 K, with no zero-point energy or spin–orbit coupling. The learned potential PET-OMat-S 1.0 proposed starting structures, and gives none of the values. r²SCAN relaxed them with quicker settings: a 2×2×2 k-mesh, a smearing of 0.2 eV, coarser grids, larger cores for a host's late metals, and plane waves that fade out around 390 eV. r²SCAN's energies are single points at those structures, on a 6×6×6 mesh (interpolated from a coarser one) with that cutoff at 510 eV and a search for lower electronic and magnetic states, and are extrapolated from a smearing of 0.1 eV to none. PBEsol, RPBE and optB86b-vdW gave single points on the coarse mesh, with spin only where r²SCAN has moments and with those structures stretched to each one's own lattice, and take r²SCAN's correction for the mesh.", "search": "The potential found 12 forms and tried 69 paths between them. r²SCAN then made 14 relaxations, screened the saddles that could matter by single points, and made 12 climbing-image elastic bands, from bent starts. No saddle's vibrations were calculated. The search allows one vacancy, within 4.8 Å of the guest, and at most one host atom on a wrong site, so it leaves out clusters of vacancies. This is diffusion through the perfect lattice, while in a real film grain boundaries are often much faster.", "definitions": "The migration barrier is the highest saddle of the lowest path found on which the guest can travel without end, over the defect's lowest form. The pair has to travel as a whole, so the vacancy must also get round the guest, or leave it and come back. A binding energy is positive where the two attract. The activation energies are the highest saddle over the lone guest on its site, with and without the cost of making the vacancy, and hold at low temperature while few guests are paired. But where a vacancy costs less than the binding energy, most guests on these sites are paired in equilibrium, so the one with equilibrium vacancies counts from the pair, and equals the migration barrier. Clusters aren't allowed for. A guest that prefers another sort of site has to pay that difference too. A removed host atom goes to a reservoir at either of two limits. Each is where the host meets that pure element (body-centred cubic V; N₂ gas) or, if that comes first, where the other element's vacancies cost nothing. Each method has its own limits, which are named as in r²SCAN. These are outer bounds, which ignore antisites, the host's other compounds and any that the guest would form. A relaxation volume is by how much the defect would swell the crystal at a fixed shape (which the bulk modulus also assumes), and directions are on the conventional cell's three axes.", "known_errors": "Against measurements, the main method's activation energies with equilibrium vacancies, taken at a pure element's chemical potential or midway between the two and not at these records' narrower limits, were 51% off on average (2.25 eV, and at worst 101% too high, for Mo in MoSi₂) for 10 cases in TiC, ZrC, NbC, NiAl, MoSi₂, TiSi₂, CoSi₂ and TiN, and 9 were too high. That misses our mark for the values. The other functionals erred alike. The cell's size and the search's limits explain a part. The rest, which wasn't tested, is probably that real samples are off stoichiometry, and diffuse by clusters of defects or along boundaries. So diffusion in a real film may be many decades faster. The barrier wasn't checked apart from the other terms. In tests, a final mesh 1.6 times as dense moved 9 barriers by 0.01 eV on average (0.4% of their size, and 0.03 eV at most), and 21 vacancies' formation energies by 0.03 eV on average (1.4% of their size, and 0.13 eV at most). Cells of twice the size moved 14 barriers by 0.09 eV on average (3.0% of their size, and 0.39 eV at most), and 12 vacancies' formation energies by 0.07 eV on average (2.3% of their size, and 0.29 eV at most). VASP in our DFT code's place moved 7 barriers by 0.01 eV on average (0.3% of their size, and 0.02 eV at most), and 4 vacancies' formation energies by 0.01 eV on average (0.3% of their size, and 0.02 eV at most). The search can miss a lower path or form. Of 53 routes that a test searched again, twice as hard and with other potentials, 4 ended with a saddle or a resting form over 0.1 eV lower, and 2 with one that much higher, by up to 23% of the barrier. Binding energies are less sure in proportion. The denser mesh moved 7 of them by 0.03 eV on average (9% of their size, and 0.06 eV at most), and the larger cells moved 10 by 0.04 eV (10%, and 0.14 eV at most).", "doubts": ["Some of these results are doubtful; see the notes after them."], "host": {"name": "hexagonal VN", "structure": "WC type", "space_group": "P-6m2 (187)", "r²SCAN lattice constants, Å": [2.728, 2.728, 2.633], "r²SCAN bulk modulus, GPa": 359, "supercell": "128 sites, at least 10.53 Å from their images", "formation energy, eV per atom": {"r²SCAN": -1.35, "PBEsol": -1.38, "RPBE": -0.97, "optB86b-vdW": -1.37}, "r²SCAN mean Bader charges, e": {"V": 1.49, "N": -1.49}, "r²SCAN chemical potentials, in eV from the pure elements'": {"V-rich": {"V": 0.0, "N": -2.71}, "N-rich": {"V": -2.71, "N": 0.0}}}, "values": {"migration barrier, eV": {"r²SCAN": 3.81, "PBEsol": 3.66, "RPBE": 3.5, "optB86b-vdW": 3.62}, "vacancy's formation energy, eV": {"against pure N": {"r²SCAN": 3.87, "PBEsol": 3.91, "RPBE": 2.97, "optB86b-vdW": 3.9}, "V-rich": {"r²SCAN": 1.16, "PBEsol": 1.15, "RPBE": 1.02, "optB86b-vdW": 1.16}, "N-rich": {"r²SCAN": 3.87, "PBEsol": 3.91, "RPBE": 2.97, "optB86b-vdW": 3.9}}, "activation energy with equilibrium vacancies, eV": {"V-rich": {"r²SCAN": 4.1, "PBEsol": 4.07, "RPBE": 3.73, "optB86b-vdW": 4.02}, "N-rich": {"r²SCAN": 6.81, "PBEsol": 6.83, "RPBE": 5.68, "optB86b-vdW": 6.75}}, "binding energy of the lowest pair, eV": {"r²SCAN": 0.86, "PBEsol": 0.75, "RPBE": 0.79, "optB86b-vdW": 0.76}, "activation energy at a fixed concentration of vacancies, eV": {"r²SCAN": 2.95, "PBEsol": 2.92, "RPBE": 2.71, "optB86b-vdW": 2.86}, "r²SCAN binding energy of a pair 4.72 Å apart, partly with the quicker settings, eV": 0.13, "the path's highest hop that moves the guest": {"in which": "the guest moves 2.44 Å", "its top over the lowest pair, eV": {"r²SCAN": 2.22, "PBEsol": 2.47, "RPBE": 2.32, "optB86b-vdW": 2.41}}, "directions": "That barrier is for travel within the (0 0 1) plane or any equivalent. A vacancy that goes further than 4.8 Å from the guest wasn't tried, and might open more directions at that barrier.", "migration barrier in all three dimensions (an upper bound), eV": {"r²SCAN": 4.12, "PBEsol": 4.15, "RPBE": 3.73, "optB86b-vdW": 4.03}, "agreement": "r²SCAN, PBEsol, RPBE and optB86b-vdW put the migration barrier from 3.50 to 3.81 eV, a spread of 8% of r²SCAN's value."}, "rates": {"about": "Each is log₁₀ of a rate in s⁻¹, as ν exp(−E/kT) with that functional's energy. ν is 13 THz, the frequency in a sine-shaped well of the limiting hop's r²SCAN height, length and mass. That leaves out the entropy and the number of equivalent hops, which can add two or more decades, and an error of 0.1 eV is 0.75 decades at 400 °C.", "one pair's passages over the highest saddle": {"100 °C": {"r²SCAN": -38.3, "PBEsol": -36.4, "RPBE": -34.2, "optB86b-vdW": -35.7}, "400 °C": {"r²SCAN": -15.4, "PBEsol": -14.3, "RPBE": -13.1, "optB86b-vdW": -14.0}, "800 °C": {"r²SCAN": -4.8, "PBEsol": -4.1, "RPBE": -3.3, "optB86b-vdW": -3.9}}}, "the lowest form, in r²SCAN": {"form": "The guest is on a site of N, 0.19 Å from its centre. Empty site: N (2.4 Å from the guest).", "guest's nearest atoms' distances, Å": {"V": [2.3, 2.3, 2.3, 2.36, 2.36, 2.36], "N": [2.79, 2.79, 2.79, 2.79, 2.79, 2.79, 2.85]}, "guest's Bader charge, e": -0.38, "guest's Bader volume, Å³": 16.6, "guest's moment, μB": 0.0, "relaxation volume, Å³": 21.0, "atoms around the guest (x y z from it, Å)": "V 0.00 -1.95 1.23; V 1.69 0.97 1.23; V -1.69 0.97 1.23; V 1.50 0.87 -1.60; V 0.00 -1.74 -1.60; V -1.50 0.87 -1.60; N 2.78 0.02 -0.20; N 1.37 -2.42 -0.20; N 1.41 2.40 -0.20; N -1.38 -2.42 -0.20; N -1.41 2.40 -0.20; N -2.78 0.02 -0.20; N 0.00 0.00 -2.85; V 2.74 -1.58 1.13; V 0.00 3.16 1.13; V -2.74 -1.58 1.13"}, "the highest saddle, in r²SCAN": {"on a hop in which": "an atom of N moves 2.64 Å", "that atom's nearest atoms' distances, Å": {"V": [1.87, 1.88, 2.02, 2.03, 2.3, 2.31], "N": [2.17]}, "guest's nearest atoms' distances, Å": {"V": [2.3, 2.3, 2.32, 2.32, 2.38, 2.38], "N": [2.69, 2.69, 2.69, 2.79, 2.88, 2.88, 2.94]}, "guest's Bader charge, e": -0.3, "guest's Bader volume, Å³": 15.9, "guest's moment, μB": -0.04, "relaxation volume, Å³": 23.3, "atoms around the guest (x y z from it, Å)": "V 1.46 1.05 -1.43; V 1.46 1.05 1.43; V -0.22 -1.81 -1.43; V -0.22 -1.81 1.43; V -1.70 0.88 1.41; V -1.70 0.88 -1.41; N 1.16 -2.43 0.00; N -0.21 0.02 2.69; N -0.21 0.02 -2.69; N 1.05 2.58 0.00; N -1.57 -2.41 0.00; N -1.61 2.39 0.00; N -2.94 0.03 0.00; N 2.86 1.37 0.00; V 2.52 -1.61 1.34; V 2.52 -1.61 -1.34; V -0.24 3.21 -1.33; V -0.24 3.21 1.33"}, "path": {"about": "Energies here are r²SCAN's with the quicker settings, over form A, which is the lowest with the final ones. These hops can be repeated without end, and each round advances the guest by 2.36 Å along [1 -1 0] on average.", "forms": {"A": {"energy, eV": 0.0, "form": "The guest is on a site of N, 0.19 Å from its centre. Empty site: N (2.4 Å from the guest)."}, "B": {"energy, eV": 0.41, "form": "The guest is on a site of N, 0.14 Å from its centre. Empty site: N (2.6 Å from the guest)."}, "C": {"energy, eV": 0.73, "form": "The guest is on a site of N, 0.01 Å from its centre. Empty site: N (4.7 Å from the guest)."}}, "hops": [{"from": "B", "to": "C", "in which": "an atom of N moves 2.64 Å", "top, eV": 3.86}, {"from": "C", "to": "B", "in which": "an atom of N moves 2.64 Å", "top, eV": 3.86}, {"from": "B", "to": "B", "in which": "an atom of N moves 2.82 Å", "top, eV": 3.95}, {"from": "B", "to": "B", "in which": "the guest moves 2.44 Å", "top, eV": 2.56}]}, "notes_on_the_results": {"doubts": ["The final run for the highest saddle fell 0.11 eV into another electronic or magnetic state, and the atoms weren't relaxed again.", "The final run for another saddle fell 0.11 eV into another electronic or magnetic state, and the atoms weren't relaxed again.", "A host atom's hop limits the path, and atoms can take wrong sites well under its top. Cycles with two host atoms on wrong sites weren't tried, so the barrier is an upper bound."]}, "run_times": ["r²SCAN relaxation of the perfect supercell, in our DFT code (128 atoms): 50 s on 16 vCPUs (AMD EPYC).", "r²SCAN single points at the full cutoff, on the fine mesh with a search for lower electronic states, and on the coarse mesh, in our DFT code, 2 runs (127 to 128 atoms): 336 to 379 s each on 32 vCPUs (AMD EPYC).", "single points in PBEsol, RPBE, optB86b-vdW, in our DFT code, 2 runs (127 to 128 atoms): 97 to 106 s each on 8 vCPUs (AMD EPYC).", "relaxations of a reference crystal or molecule in each functional, in our DFT code, 8 runs (1 to 4 atoms): 8 to 29 s each on 8 vCPUs (AMD EPYC).", "a search for forms and paths with the learned potential PET-OMat-S 1.0, which only proposes structures (127 atoms): 909 s on 8 vCPUs (AMD EPYC).", "a stretch of the search for the lowest path, which is many r²SCAN relaxations and elastic bands, in our DFT code (127 atoms): 217 s on one H100.", "r²SCAN single points at the full cutoff, on the fine mesh with a search for lower electronic states, and on the coarse mesh, in our DFT code, 6 runs (127 to 128 atoms): 36 to 118 s each on one H100.", "single points in PBEsol, RPBE, optB86b-vdW, in our DFT code, 2 runs (127 to 128 atoms): 11 to 124 s each on one H100.", "a search for single sites' forms with the learned potential PET-OMat-S 1.0, which only proposes structures, 2 runs (127 to 128 atoms): 82 to 530 s each on 4 vCPUs (AMD EPYC).", "r²SCAN relaxations of one site, in our DFT code, 2 runs (127 to 128 atoms): 49 to 108 s each on 8 vCPUs (AMD EPYC, AMD EPYC 9755)."]}